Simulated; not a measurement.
{"formula": "Bi2O3", "space_group": "P2_1/c", "property": "vacancy", "of": {"defect": "Bi vacancy", "charge": 0}, "method": {"name": "r²SCAN supercell, relaxed in a fixed cell", "program": "dft", "known_error": "In 25 pure metals the vacancy's energy was 0.3 eV from the measured one on average and up to 1.1 eV off, and five vacancies other than O's in compounds with a gap were 0.2 to 1.1 eV too low; no alloy or metallic compound was checked, and of magnetic compounds only two oxides, whose O vacancies were 0.3 and 0.9 eV too high."}, "notes": ["Only the neutral defect was calculated, though in a crystal with a gap a charged one may cost less.", "An element's sites are numbered in the order in which the structure lists them.", "The values leave out spin–orbit coupling.", "The remaining notes are on the crystal's structure and ground state.", "With spin–orbit coupling a gap in r²SCAN is usually too narrow, so it needn't be nearer the real one than the gap without."], "values": {"formation_energy_with_its_atom_put_in_its_element_eV": null, "element_as": null, "change_of_net_moment_muB": null}, "structure": {"cell": {"a": 5.869, "b": 8.224, "c": 7.514, "beta": 112.92}, "sites": [["Bi", "4e", 0.0239, 0.1822, 0.3624], ["Bi", "4e", 0.4588, 0.5418, 0.723], ["O", "4e", 0.2321, 0.5287, 0.991], ["O", "4e", 0.265, 0.5478, 0.373], ["O", "4e", 0.2771, 0.1964, 0.2086]], "relaxed_in": "r²SCAN", "starting_structure": "a measured one from the Crystallography Open Database"}, "ground_state": {"method": "r²SCAN", "program": "dft", "energy_above_hull_meV_per_atom": 0, "magnetic_order": "none"}, "notes_on_the_results": {"notes": ["Its energy isn't settled. Of the 30 atoms over 5.0 Å away, it moves 1 by more than the 0.5 Å that is allowed. The largest such move is O's 0.67 Å, so the supercell may be too small for it, or the crystal unstable. In a supercell of 60 atoms that repeats every 10.1 Å, the calculation gave 5.04 eV for the vacancy on Bi1, against rhombohedral Bi (space group R-3m). The cell's net moment changed by 1.00 μB. A lone vacancy's energy in this crystal may be very different, so nothing here counts as a value. A learned potential (PET-OMat) gave DFT its first guess. Eight further starting structures for DFT had a new bond between two of the vacancy's anions. Those gave no clearly lower form.", "The remaining notes are on the crystal's structure and ground state.", "Without spin–orbit coupling, a wide gap in r²SCAN of an oxide of Bi is typically within about 10% of the measured edge of absorption."]}, "run_times": {"this_property": ["The learned potential PET-OMat, relaxations of a supercell with a vacancy (59 atoms, 2 defect positions): 2.5 min on 16 vCPUs (AMD EPYC).", "r²SCAN relaxation in a fixed cell, 29 runs (8 k-points): from 39 s (60 atoms, 8 steps) to 3.8 min (59 atoms, spin-polarised, 22 steps) on 16 vCPUs (AMD EPYC), summing to 44 min.", "r²SCAN single point, 31 runs (59 atoms, spin-polarised): from 32 s (8 k-points) to 1.9 min (3×3×3 k-mesh) on 16 vCPUs, summing to 23 min.", "r²SCAN single point, 2 runs (20 atoms): 13 s (24 k-points) and 30 s (81 k-points) on 4 vCPUs (AMD EPYC).", "Together these used 19 vCPU-hours.", "Its runs, timed or not, include those on the perfect crystal, but not any shared ones behind its element's energy."]}}